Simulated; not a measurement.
{"formula": "Ba3EuBr8", "space_group": "I4/mmm", "property": "electric field gradients and quadrupole couplings", "method": {"name": "r²SCAN+rVV10", "program": "dft", "known_error": "In our tests on 74 crystals, none a known magnet or with a U, 83 quadrupole couplings lay typically 10% from the measured ones, but small ones can be far off, and in four salts with nearly degenerate d orbitals Fe's Mössbauer splittings were mostly 1.6 to 3 times too large."}, "notes": ["The gradients are for atoms at rest. Vzz is the tensor's principal value of largest size. A coupling is the size of eQVzz/h, for the isotope's tabulated quadrupole moment Q (Stone, IAEA, INDC(NDS)-0833, 2021). A site's number counts its element's sites in the structure's order.", "Spin–orbit coupling is left out, which can move the gradients at and beside Eu. In our tests it moved some heavy elements' by next to nothing, and Bi's in Bi₂Se₃ by over half.", "We haven't compared a gradient at Eu with measurement, so the known error doesn't cover it.", "The gradients are those of the magnetic state, whose order, uneven filling of the orbitals or slight distortion can give a site a gradient or an asymmetry that the structure's symmetry forbids. Where it makes a site's atoms differ, the largest is given. An NQR line leaves out the hyperfine field of that order, which would split it.", "The remaining notes are on the crystal's structure and ground state.", "r²SCAN can make the volume of a compound of divalent Eu 5% too small.", "r²SCAN puts europium's filled 4f states too high, so the real gap may be much wider than r²SCAN's.", "r²SCAN+rVV10 can choose the wrong magnetic order, or give one to a crystal that really has none."], "caution": "The crystal's structure or ground state is in some doubt; see the notes after the results.", "structure": {"cell": {"a": 7.574, "c": 15.137}, "sites": [["Ba", "2a", 0, 0, 0], ["Ba", "4d", 0, 0.5, 0.25], ["Eu", "2b", 0, 0, 0.5], ["Br", "16m", 0.244, 0.244, 0.3778]], "relaxed_in": "r²SCAN+rVV10", "starting_structure": "a calculated one, made by putting other elements into a structure from the Materials Project or the Crystallography Open Database and relaxing it with the learned potential PET-OMat"}, "values": {"sites": {"Ba1": {"Vzz_1e21_V_per_m2": 1.38, "asymmetry": 0.0, "isotope": "137Ba", "quadrupole_coupling_size_MHz": 7.89, "highest_NQR_line_MHz": 3.94}, "Ba2": {"Vzz_1e21_V_per_m2": -0.66, "asymmetry": 0.0, "isotope": "137Ba", "quadrupole_coupling_size_MHz": 3.74, "highest_NQR_line_MHz": 1.87}, "Eu": {"Vzz_1e21_V_per_m2": 0.022, "asymmetry": 0.0, "isotope": "151Eu", "quadrupole_coupling_size_MHz": 0.488, "highest_NQR_line_MHz": 0.146}, "Br": {"Vzz_1e21_V_per_m2": 2.33, "asymmetry": 0.14, "Vzz_axis": "towards a neighbouring Eu", "isotope": "79Br", "quadrupole_coupling_size_MHz": 17.4, "highest_NQR_line_MHz": 8.74}}}, "ground_state": {"method": "r²SCAN+rVV10", "program": "dft", "energy_above_hull_meV_per_atom": 31, "magnetic_order": "ferromagnetic", "kind_of_order_is_decided_in_this_method": false}, "notes_on_the_results": {"notes": ["Among the atoms of Br, Vzz lies along 4 different directions.", "By Löwdin's projections, Br's p orbital along the axis of Vzz holds 1.81 electrons, and the two across it 1.82 each on average. These counts move charge from anions to cations, so they compare only between sites with like neighbours, and to about 0.03 electron. In our tests an imbalance of under 0.2 electron followed the gradient poorly.", "The remaining notes are on the crystal's structure and ground state.", "The magnetic order is undecided, since the lowest states are too close to rank with confidence. The spins lie 7.6 Å or more apart and hardly couple, so they would be paramagnetic at all but the lowest temperatures."]}, "run_times": {"this_property": ["r²SCAN+rVV10 single point with electric field gradients (12 atoms, 128 k-points, spin-polarised): 39 s on 16 vCPUs (Intel Xeon).", "r²SCAN+rVV10 single point (12 atoms, 128 k-points, spin-polarised): 54 s on 16 vCPUs (Intel Xeon).", "Together these used 25 vCPU-minutes."]}}